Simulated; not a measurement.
{"series": "Ions by the loss of OMe from SiH(OMe)ₙ, in the gas", "what_changes": "the number of OMe ligands, n", "about": "These values are gathered from the members' own records, and the series may have further members that aren't given here. A pair of members is compared in the methods that have both. The methods disagree on it if two put it in opposite orders, each by more than any stated margin, and it's otherwise too close to tell if one is within that margin. Signs are counted likewise. A percentage is null where the mean size is within the margin. Agreement between methods doesn't show that they're right.", "quantities": [{"quantity": "the threshold at 0 K of dissociative attachment, with the electron on what is lost, in eV", "methods_and_checks": ["A threshold is the least energy that an electron has to bring for the parts at rest, with no barrier or resonance calculated, and a negative one means that the step gives out energy. Single points in PySCF, in a triple-zeta basis with diffuse functions (quadruple zeta for CCSD(T)), on ωB97X-D3(BJ) structures, with a shared spin–orbit shift and, unless the value is vertical, zero-point energy. A member may never have been made. Each ion has the lowest form that any start reached. Other isomers weren't searched for, and may lie lower. Thresholds of attachment aren't checked against measurements."], "members": [{"member": "e⁻ + SiH(OMe) → SiH + OCH3⁻", "ωB97M-V": 3.2, "PBE0-D3(BJ)": 3.04, "r²SCAN-D4": 3.01, "B2GP-PLYP-D3(BJ)": 3.13, "CCSD(T)": 3.14}, {"member": "e⁻ + SiH(OMe)2 → SiH(OMe) + OCH3⁻", "ωB97M-V": 1.68, "PBE0-D3(BJ)": 1.92, "r²SCAN-D4": 2.02, "B2GP-PLYP-D3(BJ)": 1.89, "CCSD(T)": 1.79}, {"member": "e⁻ + SiH(OMe)3 → SiH(OMe)2 + OCH3⁻", "ωB97M-V": 3.75, "PBE0-D3(BJ)": 3.52, "r²SCAN-D4": 3.47, "B2GP-PLYP-D3(BJ)": 3.69, "CCSD(T)": 3.76}], "agreement": {"margin": 0.05, "all methods": {"on_each_member's_sign": {"agree": 3, "disagree": 0}, "on_each_pair's_order": {"agree": 3, "disagree": 0}}, "PBE0-D3(BJ) against ωB97M-V": {"on_each_member's_sign": {"agree": 3, "disagree": 0}, "on_each_pair's_order": {"agree": 3, "disagree": 0}, "mean_difference": -0.05, "mean_absolute_difference_as_percent_of_the_mean_size": 7.3, "mean_absolute_difference_in_changes_between_members_as_percent_of_their_mean_size": 22.7}, "r²SCAN-D4 against ωB97M-V": {"on_each_member's_sign": {"agree": 3, "disagree": 0}, "on_each_pair's_order": {"agree": 3, "disagree": 0}, "mean_difference": -0.0433, "mean_absolute_difference_as_percent_of_the_mean_size": 9.4, "mean_absolute_difference_in_changes_between_members_as_percent_of_their_mean_size": 30.0}, "B2GP-PLYP-D3(BJ) against ωB97M-V": {"on_each_member's_sign": {"agree": 3, "disagree": 0}, "on_each_pair's_order": {"agree": 3, "disagree": 0}, "mean_difference": 0.0267, "mean_absolute_difference_as_percent_of_the_mean_size": 3.9, "mean_absolute_difference_in_changes_between_members_as_percent_of_their_mean_size": 13.5}, "CCSD(T) against ωB97M-V": {"on_each_member's_sign": {"agree": 3, "disagree": 0}, "on_each_pair's_order": {"agree": 3, "disagree": 0}, "mean_difference": 0.02, "mean_absolute_difference_as_percent_of_the_mean_size": 2.1, "mean_absolute_difference_in_changes_between_members_as_percent_of_their_mean_size": 8.2}}}, {"quantity": "the threshold at 0 K of dissociative ionisation, in eV", "methods_and_checks": ["A threshold is the least energy that an electron has to bring for the parts at rest, with no barrier or resonance calculated, and a negative one means that the step gives out energy. Single points in PySCF, in a triple-zeta basis with diffuse functions (quadruple zeta for CCSD(T)), on ωB97X-D3(BJ) structures, with a shared spin–orbit shift and, unless the value is vertical, zero-point energy. A member may never have been made. Each ion has the lowest form that any start reached. Other isomers weren't searched for, and may lie lower. The check that follows covers only the members that are marked as within it. On 16 measured thresholds of dissociative ionisation (of halomethanes, three hydrides and three carbonyls), ωB97M-V is off by a mean of 0.25 eV (2.1%), which passes the limit of 3% that was set beforehand, as do its trends."], "members": [{"member": "e⁻ + SiH(OMe) → SiH⁺ + OCH3 + 2 e⁻", "ωB97M-V": 12.39, "PBE0-D3(BJ)": 12.49, "r²SCAN-D4": 12.6, "B2GP-PLYP-D3(BJ)": 12.5, "CCSD(T)": 12.6}, {"member": "e⁻ + SiH(OMe)2 → SiH(OMe)⁺ + OCH3 + 2 e⁻", "ωB97M-V": 11.57, "PBE0-D3(BJ)": 11.59, "r²SCAN-D4": 11.59, "B2GP-PLYP-D3(BJ)": 11.67, "CCSD(T)": 11.8}, {"member": "e⁻ + SiH(OMe)3 → SiH(OMe)2⁺ + OCH3 + 2 e⁻", "ωB97M-V": 11.45, "PBE0-D3(BJ)": 11.35, "r²SCAN-D4": 11.35, "B2GP-PLYP-D3(BJ)": 11.45, "CCSD(T)": 11.62}], "agreement": {"margin": 0.05, "all methods": {"on_each_member's_sign": {"agree": 3, "disagree": 0}, "on_each_pair's_order": {"agree": 3, "disagree": 0}}, "PBE0-D3(BJ) against ωB97M-V": {"on_each_member's_sign": {"agree": 3, "disagree": 0}, "on_each_pair's_order": {"agree": 3, "disagree": 0}, "mean_difference": 0.00667, "mean_absolute_difference_as_percent_of_the_mean_size": 0.6, "mean_absolute_difference_in_changes_between_members_as_percent_of_their_mean_size": 21.3}, "r²SCAN-D4 against ωB97M-V": {"on_each_member's_sign": {"agree": 3, "disagree": 0}, "on_each_pair's_order": {"agree": 3, "disagree": 0}, "mean_difference": 0.0433, "mean_absolute_difference_as_percent_of_the_mean_size": 0.9, "mean_absolute_difference_in_changes_between_members_as_percent_of_their_mean_size": 33.0}, "B2GP-PLYP-D3(BJ) against ωB97M-V": {"on_each_member's_sign": {"agree": 3, "disagree": 0}, "on_each_pair's_order": {"agree": 3, "disagree": 0}, "mean_difference": 0.07, "mean_absolute_difference_as_percent_of_the_mean_size": 0.6, "mean_absolute_difference_in_changes_between_members_as_percent_of_their_mean_size": 11.7}, "CCSD(T) against ωB97M-V": {"on_each_member's_sign": {"agree": 3, "disagree": 0}, "on_each_pair's_order": {"agree": 3, "disagree": 0}, "mean_difference": 0.203, "mean_absolute_difference_as_percent_of_the_mean_size": 1.7, "mean_absolute_difference_in_changes_between_members_as_percent_of_their_mean_size": 6.4}}}, {"quantity": "the threshold at 0 K of dissociative attachment, with the electron on what remains, in eV", "methods_and_checks": ["A threshold is the least energy that an electron has to bring for the parts at rest, with no barrier or resonance calculated, and a negative one means that the step gives out energy. Single points in PySCF, in a triple-zeta basis with diffuse functions (quadruple zeta for CCSD(T)), on ωB97X-D3(BJ) structures, with a shared spin–orbit shift and, unless the value is vertical, zero-point energy. A member may never have been made. Each ion has the lowest form that any start reached. Other isomers weren't searched for, and may lie lower. Thresholds of attachment aren't checked against measurements."], "members": [{"member": "e⁻ + SiH(OMe) → SiH⁻ + OCH3", "ωB97M-V": 3.53, "PBE0-D3(BJ)": 3.07, "r²SCAN-D4": 2.94, "B2GP-PLYP-D3(BJ)": 3.49, "CCSD(T)": 3.43}, {"member": "e⁻ + SiH(OMe)2 → SiH(OMe)⁻ + OCH3", "ωB97M-V": 2.87, "PBE0-D3(BJ)": 2.78, "r²SCAN-D4": 2.81, "B2GP-PLYP-D3(BJ)": 3.08, "CCSD(T)": 2.98}, {"member": "e⁻ + SiH(OMe)3 → SiH(OMe)2⁻ + OCH3", "ωB97M-V": 3.84, "PBE0-D3(BJ)": 3.72, "r²SCAN-D4": 3.75, "B2GP-PLYP-D3(BJ)": 4.04, "CCSD(T)": 4.01}], "agreement": {"margin": 0.05, "all methods": {"on_each_member's_sign": {"agree": 3, "disagree": 0}, "on_each_pair's_order": {"agree": 3, "disagree": 0}}, "PBE0-D3(BJ) against ωB97M-V": {"on_each_member's_sign": {"agree": 3, "disagree": 0}, "on_each_pair's_order": {"agree": 3, "disagree": 0}, "mean_difference": -0.223, "mean_absolute_difference_as_percent_of_the_mean_size": 6.5, "mean_absolute_difference_in_changes_between_members_as_percent_of_their_mean_size": 38.1}, "r²SCAN-D4 against ωB97M-V": {"on_each_member's_sign": {"agree": 3, "disagree": 0}, "on_each_pair's_order": {"agree": 3, "disagree": 0}, "mean_difference": -0.247, "mean_absolute_difference_as_percent_of_the_mean_size": 7.2, "mean_absolute_difference_in_changes_between_members_as_percent_of_their_mean_size": 54.6}, "B2GP-PLYP-D3(BJ) against ωB97M-V": {"on_each_member's_sign": {"agree": 3, "disagree": 0}, "on_each_pair's_order": {"agree": 3, "disagree": 0}, "mean_difference": 0.123, "mean_absolute_difference_as_percent_of_the_mean_size": 4.4, "mean_absolute_difference_in_changes_between_members_as_percent_of_their_mean_size": 25.8}, "CCSD(T) against ωB97M-V": {"on_each_member's_sign": {"agree": 3, "disagree": 0}, "on_each_pair's_order": {"agree": 3, "disagree": 0}, "mean_difference": 0.06, "mean_absolute_difference_as_percent_of_the_mean_size": 3.7, "mean_absolute_difference_in_changes_between_members_as_percent_of_their_mean_size": 27.8}}}]}